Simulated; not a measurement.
{"formula": "DyNiGe", "space_group": "Pnma", "property": "plasma frequency and Fermi velocity", "method": {"name": "r²SCAN", "program": "Our DFT code and BoltzTraP2 26.3.1", "known_error": "In our tests on 28 metals, its plasma frequencies missed the measured ones by 13% in the median and were mostly too high, most of all in the magnets Fe and FeSn, at 1.7 and 2.6 times the measured."}, "notes": ["BoltzTraP2 interpolated the bands from 2950 irreducible k-points. The sums over the Fermi surface are at 300 K, without spin–orbit coupling. The plasma frequency is Drude's, unscreened. All electrons are taken to have one mean free path λ, which isn't calculated. Correlations that make electrons heavier are left out.", "The remaining notes are on the crystal's structure and ground state.", "Dy is calculated as trivalent, with its 4f electrons held in the core, so their moment and levels are left out. Its PAW file is pslibrary's, regenerated with an added f projector that was set by agreement with VASP."], "caution": "The crystal's structure or ground state is in some doubt; see the notes after the results.", "structure": {"cell": {"a": 6.907, "b": 4.204, "c": 7.219}, "sites": [["Dy", "4c", 0.0084, 0.25, 0.2072], ["Ni", "4c", 0.3086, 0.25, 0.9189], ["Ge", "4c", 0.1975, 0.25, 0.5891]], "relaxed_in": "r²SCAN", "starting_structure": "a calculated one from the Materials Project"}, "values": {"plasma_frequency_eV": 3.56, "rms_fermi_velocity_1e5_m_per_s": 3.88, "resistivity_times_mean_free_path_1e-16_ohm_m2": 16.0, "lowest_plasma_frequency_eV": 3.13, "highest_plasma_frequency_eV": 4.23, "resistivity_times_mean_free_path_along_best_axis_1e-16_ohm_m2": 10.9, "resistivity_times_mean_free_path_along_worst_axis_1e-16_ohm_m2": 22.0}, "ground_state": {"method": "r²SCAN", "program": "our DFT code", "energy_above_hull_meV_per_atom": 0, "magnetic_order_without_4f_moments": "none"}, "notes_on_the_results": {"notes": ["The plasma frequency is 4.23 eV along b, 3.19 along c and 3.13 along a, with a root mean square of 3.56. On their own k-mesh, these sums have 0.56 states per eV and atom at the Fermi level.", "The resistivity times λ is 10.9 × 10⁻¹⁶ Ω m² along b, 20.0 along a and 22.0 along c, with a harmonic mean of 16.0.", "The remaining notes are on the crystal's structure and ground state.", "Learned potentials relaxed some other structures of this formula and put them higher, and DFT didn't calculate them, so one may still be lower."]}, "run_times": {"this_property": ["Our DFT code, r²SCAN single point with band energies, 11 runs (12 atoms, 224 k-points): from 12 s (bands at 72 k-points) to 44 s (bands at 984 k-points) on 16 vCPUs (AMD EPYC), summing to 5.2 min.", "BoltzTraP2, band interpolation and Boltzmann transport, 5 runs (12 atoms, 6 bands): from 2 s (72 irreducible k-points) to 57 s (2,950 irreducible k-points) on 4 vCPUs (AMD EPYC), summing to 74 s.", "Together these used 88 vCPU-minutes."]}}